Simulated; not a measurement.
{"stack_from_the_bottom_up": "C54 TiSi2(001) | 4 atomic planes of W2N(001) | C54 TiSi2(001)", "subject": "The electrical resistance and the adhesion of a thin crystalline layer between two conductors, as at the floor of a via in a chip's wiring.", "series": ["Conductors on both sides of 4 atomic planes of W2N(001) (what changes is the conductor, and with it the match of the lattices)", "Liners between two crystals of C54 TiSi2(001) (what changes is the liner, which is one sheet, a film of about 1 nm, or a few such films)"], "method": {"structure": "Plane-wave PAW r²SCAN in our DFT code, at 0 K, with a smooth cutoff centred on 510 eV and no spin–orbit coupling. The slab has 306 atoms and 141 Å², with vacuum beyond it and a dipole correction. Its crystals share one plane lattice, at which each bulk was relaxed along the normal. Each lead's outer planes keep that bulk's spacing, and the upper ones move as one block. The rest was relaxed with 8 k-points in the plane and 0.2 eV of Gaussian smearing, without spin.", "search": "The learned potentials PET-MAD-XS and PET-MAD proposed forms, in 360 relaxations and short anneals. Those varied each crystal's translation and twin, and the number of each lead's atoms at its face (by whole formula units), which come from or go to its bulk. 2 of 2 independent searches ended within 0.01 J/m² of PET-MAD's lowest. r²SCAN relaxed 6 forms, and the lowest that kept both leads' crystals whole is given, whose start PET-MAD had put 0.03 J/m² over its own. The faces, their terminations and orientation, and the repeat were chosen, and not searched. The interfaces were kept sharp, so mixing and reaction weren't tried.", "resistance": "Landauer transmission at zero bias between two semi-infinite perfect crystals, from plane-wave PAW DFT in our DFT code, in r²SCAN, PBEsol and LAK (the meta-GGA of Lebeda, Aschebrock and Kümmel), all on one structure. The junction's potential comes from a slab of 537 atoms, with about 15 Å or more of each crystal, k-points that span 38 Å or more, a Gaussian smearing of 0.1 eV and no search for lower electronic states. Each crystal's potential comes from a bulk run of its own. The plane waves fade out smoothly around 510 eV in r²SCAN, 480 eV in PBEsol and 570 eV in LAK. The conductance per area, G, is averaged over the electrons' energies at 300 K, with the atoms at rest, and is summed over 38 inequivalent k-points in r²SCAN, on a fixed mesh of 12×6. With G₁ and G₂ the perfect crystals' ballistic conductances, the specific resistance is 1/G − (1/G₁ + 1/G₂)/2, a formula that takes the arriving electrons' directions to be randomised. 1 fΩ m² is 10⁻¹⁵ Ω m².", "adhesion": "The work of adhesion parts two materials. A bare lead is left with a perfect, pure face, for which any atoms come from or go to its bulk, and a film stays on its other side. The stack has the same layers from both ends, so only its upper side was parted. Each half keeps the stack's plane lattice, and was shaken and relaxed by r²SCAN, with no search for reconstructions. The energies are single points with 14 k-points and 0.15 eV of smearing, extrapolated to none, each with a search for lower electronic states, which tries other magnetic orders in r²SCAN only. PBEsol and RPBE use r²SCAN's structures, scaled evenly to their own mean volume of the two leads."}, "checks_and_errors": {"resistance": "This method missed its lab check. On sharp joins of 27 pairs of elemental metals, the main method differed from the resistances measured in cold, mostly sputtered multilayers by a factor of 1.8 on average, with 16 too high, and several off by over threefold. A magnet counted by a quarter of the sum of its two spins' resistances. Without the 4 pairs that mix most in those samples the mean factor was 1.6. Where two pairs' measurements differ by over 75%, it ordered them rightly 83% of the time. Through a layer of h-BN it was many orders of magnitude under the one measurement, whose transferred sheet may not have been in clean contact. We found no usable measurement for a conducting liner, a residue or a compound's join. As a second code, SIESTA with TBtrans repeated 88 of our smaller junctions in PBEsol, on the same structures and by the same formula. Of those, 53 had a liner or residue, and 81 were drawn at random. It gave no result on 2 more. It hadn't finished 2 more. Our DFT code's whole resistance differed from SIESTA's by a median 1.9%, and by at most 17%.", "adhesion": "Works of adhesion missed our lab check, on 12 similar pairs, nearly all with Cu. Clean cells at 0 K differed from the measurements, most of which were made hot, by 99% of their size on average (10 too high).", "our_tests_of_these_stacks": "In 12 stacks, longer leads with refined k-points moved the resistance by under 4%, but by 9% through graphene. In eight, denser k-points moved the work by under 1%. Relaxing 4 Å more of each lead moved the work by up to 3%, and the resistance by up to 4% in six joins and by 5, 9 and 21% through three crystalline films. In 11 such stacks drawn at random, a search of twice the effort from another seed found a form over 0.01 J/m² lower once, by 0.08 J/m². The match matters more: Mo(001) | TiN(001) | Mo(001) had about three times the resistance and twice the adhesion with Mo[100] along TiN[110], atom for atom, as with their cube axes aligned, at 8:9 cells. ", "limits": "The film has no vacancies or grain boundaries, and its atoms are at rest, so it lacks a real film's own resistivity, and its resistance needn't rise with its thickness. A real liner is often amorphous, off its formula or oxidised. A small repeat has no widely spaced misfit dislocations, and fixes the crystals' orientation and strain."}, "layers_in_r²SCAN": {"lower TiSi2": {"crystal": "C54", "axes_of_its_indices_A": [4.8, 8.2, 8.5], "surface_cells": 7, "principal_strains_in_the_plane_percent": [1.3, 1.0], "strain_along_the_normal_percent": -0.3}, "W2N": {"crystal": "fcc metal with ordered N in half of its octahedral holes", "surface_cells": 8, "principal_strains_in_the_plane_percent": [-1.9, -2.5], "height_from_its_lowest_atom_to_its_highest_A": 6.85, "mean_and_largest_distance_of_an_atom_from_its_crystal's_site_A": [0.22, 3.11], "least_angle_between_its_closest_rows_of_metal_or_Si_atoms_and_those_of_the_crystal_below_deg": 14}, "upper TiSi2": {"crystal": "C54", "axes_of_its_indices_A": [4.8, 8.2, 8.5], "surface_cells": 7, "principal_strains_in_the_plane_percent": [1.3, 1.0], "strain_along_the_normal_percent": -0.3, "least_angle_between_its_closest_rows_of_metal_or_Si_atoms_and_those_of_the_crystal_below_deg": 14}, "atoms_added_to_the_lower_and_the_upper_lead's_perfect_face": [0, 0]}, "resistance": {"by_method": {"r²SCAN": {"specific_resistance_fOhm_m2": 4.63, "conductance_per_fOhm_m2": 0.1533, "perfect_crystal's_ballistic_conductance_per_fOhm_m2": 0.527, "percent_of_channels_reflected": 70.9, "change_in_the_resistance_on_every_other_k_point_percent": -0.5}, "PBEsol": {"specific_resistance_fOhm_m2": 4.39, "conductance_per_fOhm_m2": 0.1593, "perfect_crystal's_ballistic_conductance_per_fOhm_m2": 0.529, "percent_of_channels_reflected": 69.9, "change_in_the_resistance_on_every_other_k_point_percent": -0.4}, "LAK": {"specific_resistance_fOhm_m2": 4.78, "conductance_per_fOhm_m2": 0.15, "perfect_crystal's_ballistic_conductance_per_fOhm_m2": 0.531, "percent_of_channels_reflected": 71.8, "change_in_the_resistance_on_every_other_k_point_percent": -0.8}}, "range_across_methods_as_percent_of_their_mean": 8.6, "what_it_adds_to_a_via_of_10_by_10_nm_in_r²SCAN_ohm": 46.3}, "adhesion": {"W2N | upper TiSi2": {"work_of_adhesion_J_m2": {"r²SCAN": 3.63, "PBEsol": 3.79, "RPBE": 2.99}, "work_functions_of_the_parted_faces_in_r²SCAN_eV": {"lower half": 4.01, "upper half": 3.67}}}, "with_copper_for_comparison": {"Cu(111) | 4 atomic planes of W2N(001) | Cu(111)": {"specific_resistance_fOhm_m2": {"r²SCAN": 2.09, "PBEsol": 2.03, "LAK": 2.14}, "work_of_adhesion_J_m2": {"r²SCAN": 2.72, "PBEsol": 2.92, "RPBE": 2.08}}}, "bonds_and_charges_in_r²SCAN": {"lower TiSi2 | W2N": {"spacing_of_the_two_first_layers_A": 2.25, "their_ranges_of_heights_A": [0.31, 0.9], "pairs_of_the_two_materials": {"Si-N": {"shortest_A": 2.99}, "Si-W": {"shortest_A": 2.43, "within_3.07_A": {"per_nm2": 19.2, "mean_A": 2.65}}, "Ti-N": {"shortest_A": 2.22, "within_2.59_A": {"per_nm2": 4.3, "mean_A": 2.35}}, "Ti-W": {"shortest_A": 2.61, "within_3.48_A": {"per_nm2": 17.1, "mean_A": 2.99}}}, "atoms_at_the_interface": {"lower TiSi2": {"Si": {"atoms": 14, "mean_bader_charge_e": -0.54}, "Ti": {"atoms": 7, "mean_bader_charge_e": 1.29}}, "W2N": {"W": {"atoms": 16, "mean_bader_charge_e": 0.72}, "N": {"atoms": 8, "mean_bader_charge_e": -1.64}}}}, "W2N | upper TiSi2": {"spacing_of_the_two_first_layers_A": 2.26, "their_ranges_of_heights_A": [0.8, 0.33], "pairs_of_the_two_materials": {"N-Si": {"shortest_A": 2.77}, "N-Ti": {"shortest_A": 2.22, "within_2.59_A": {"per_nm2": 3.6, "mean_A": 2.31}}, "W-Si": {"shortest_A": 2.42, "within_3.07_A": {"per_nm2": 19.2, "mean_A": 2.64}}, "W-Ti": {"shortest_A": 2.61, "within_3.48_A": {"per_nm2": 17.1, "mean_A": 3.0}}}, "atoms_at_the_interface": {"W2N": {"W": {"atoms": 16, "mean_bader_charge_e": 0.7}, "N": {"atoms": 8, "mean_bader_charge_e": -1.61}}, "upper TiSi2": {"Ti": {"atoms": 7, "mean_bader_charge_e": 1.29}, "Si": {"atoms": 14, "mean_bader_charge_e": -0.54}}}}, "the leads' deeper relaxed planes": {"lower TiSi2": {"Si": {"atoms": 28, "mean_bader_charge_e": -0.62}, "Ti": {"atoms": 14, "mean_bader_charge_e": 1.26}}, "upper TiSi2": {"Ti": {"atoms": 14, "mean_bader_charge_e": 1.26}, "Si": {"atoms": 28, "mean_bader_charge_e": -0.62}}}, "net_bader_charge_e_per_nm2": {"lower TiSi2": 1.2, "W2N": -2.3, "upper TiSi2": 1.2}}, "notes": ["The W2N is partly rebuilt, with its atoms 0.2 Å from its crystal's sites on average, and up to 3.1 Å.", "r²SCAN found moments of up to 0.3 μB in the upper half, counting the slab's far faces. The other methods' single points lost them, so those moments may be an artefact of r²SCAN."], "structure": {"about": "The relaxed slab. Its first 42 atoms and its next 42 are perfect crystal, which the lower and the upper lead continue.", "cell_A": [[8.3687, 0.0, 0.0], [-4.1271, 16.8184, 0.0], [0.0, 0.0, 41.0]], "atoms_A": [["Si", 1.469, 16.79, 8.626], ["Si", 1.42, 2.374, 8.626], ["Si", 5.612, 4.777, 8.626], ["Si", 1.436, 7.18, 8.626], ["Si", 5.629, 9.582, 8.626], ["Si", 1.453, 11.985, 8.626], ["Si", -2.724, 14.388, 8.626], ["Si", 2.773, 0.028, 8.626], ["Si", 6.965, 2.431, 8.626], ["Si", 2.789, 4.833, 8.626], ["Si", -1.387, 7.236, 8.626], ["Si", 2.806, 9.639, 8.626], ["Si", -1.371, 12.041, 8.626], ["Si", 2.822, 14.444, 8.626], ["Ti", 4.193, 2.403, 8.627], ["Ti", 0.016, 4.805, 8.627], ["Ti", 4.209, 7.208, 8.627], ["Ti", 0.033, 9.611, 8.627], ["Ti", 4.225, 12.013, 8.627], ["Ti", 0.049, 14.416, 8.627], ["Ti", 0.0, 0.0, 8.627], ["Si", 0.734, 15.645, 6.501], ["Si", 0.685, 1.23, 6.501], ["Si", 4.877, 3.632, 6.501], ["Si", 0.701, 6.035, 6.501], ["Si", 4.894, 8.437, 6.501], ["Si", 0.717, 10.84, 6.501], ["Si", 4.91, 13.243, 6.501], ["Si", 3.508, 1.173, 6.501], ["Si", -0.668, 3.576, 6.501], ["Si", 3.524, 5.978, 6.501], ["Si", -0.652, 8.381, 6.501], ["Si", 3.541, 10.784, 6.501], ["Si", -0.636, 13.186, 6.501], ["Si", 3.557, 15.589, 6.501], ["Ti", 6.281, 1.201, 6.5], ["Ti", 2.104, 3.604, 6.5], ["Ti", 6.297, 6.007, 6.5], ["Ti", 2.121, 8.409, 6.5], ["Ti", -2.055, 10.812, 6.5], ["Ti", 2.137, 13.214, 6.5], ["Ti", -2.039, 15.617, 6.5], ["Ti", 0.029, 8.668, 32.062], ["Ti", 4.205, 6.266, 32.062], ["Ti", 0.013, 3.863, 32.062], ["Ti", 4.189, 1.461, 32.062], ["Ti", 4.238, 15.876, 32.062], ["Ti", 0.045, 13.474, 32.062], ["Ti", 4.222, 11.071, 32.062], ["Si", 2.802, 8.697, 32.064], ["Si", -1.391, 6.294, 32.064], ["Si", 2.785, 3.891, 32.064], ["Si", 6.962, 1.489, 32.064], ["Si", -1.358, 15.905, 32.064], ["Si", 2.818, 13.502, 32.064], ["Si", -1.374, 11.099, 32.064], ["Si", 1.449, 11.043, 32.064], ["Si", 5.625, 8.64, 32.064], ["Si", 1.432, 6.238, 32.064], ["Si", 5.609, 3.835, 32.064], ["Si", 1.416, 1.432, 32.064], ["Si", 1.465, 15.848, 32.064], ["Si", -2.727, 13.446, 32.064], ["Ti", 2.117, 7.467, 34.189], ["Ti", 6.293, 5.064, 34.189], ["Ti", 2.101, 2.662, 34.189], ["Ti", 6.277, 0.259, 34.189], ["Ti", -2.043, 14.675, 34.189], ["Ti", 2.134, 12.272, 34.189], ["Ti", -2.059, 9.87, 34.189], ["Si", 3.537, 9.842, 34.188], ["Si", -0.656, 7.439, 34.188], ["Si", 3.521, 5.036, 34.188], ["Si", 7.697, 2.634, 34.188], ["Si", 3.504, 0.231, 34.188], ["Si", 3.553, 14.647, 34.188], ["Si", -0.639, 12.244, 34.188], ["Si", 0.714, 9.898, 34.188], ["Si", 4.89, 7.495, 34.188], ["Si", 0.697, 5.093, 34.188], ["Si", 4.874, 2.69, 34.188], ["Si", 0.681, 0.287, 34.188], ["Si", 0.73, 14.703, 34.188], ["Si", 4.906, 12.301, 34.188], ["Si", 4.96, 13.007, 14.987], ["Si", 0.793, 15.744, 15.026], ["Si", 0.763, 0.989, 15.015], ["Si", 4.83, 3.606, 15.245], ["Si", 0.834, 6.235, 14.997], ["Si", 4.903, 8.304, 15.052], ["Si", 0.802, 11.019, 14.953], ["Si", 3.56, 15.706, 15.063], ["Si", 3.381, 0.972, 15.009], ["Si", -0.613, 3.568, 15.245], ["Si", 3.457, 6.202, 14.997], ["Si", -0.692, 8.29, 15.047], ["Si", 3.497, 11.016, 14.96], ["Si", -0.731, 12.979, 14.94], ["Ti", -2.04, 15.334, 15.041], ["Ti", 6.292, 1.251, 15.165], ["Ti", 2.111, 3.597, 15.113], ["Ti", 6.294, 5.949, 15.158], ["Ti", 2.139, 8.679, 15.03], ["Ti", -2.062, 10.641, 15.046], ["Ti", 2.148, 13.382, 15.038], ["Si", -0.613, 15.568, 12.865], ["Si", 7.712, 1.155, 12.942], ["Si", 3.535, 3.571, 12.953], ["Si", -0.642, 5.943, 12.936], ["Si", 3.566, 8.365, 12.861], ["Si", -0.642, 10.764, 12.853], ["Si", 3.572, 13.175, 12.856], ["Si", -3.474, 15.654, 12.87], ["Si", 4.861, 1.251, 12.94], ["Si", 0.682, 3.63, 12.953], ["Si", 4.875, 6.041, 12.932], ["Si", 0.705, 8.448, 12.864], ["Si", 4.885, 10.841, 12.854], ["Si", 0.719, 13.254, 12.85], ["Ti", 2.089, 1.199, 12.879], ["Ti", 6.294, 3.597, 13.016], ["Ti", 2.127, 6.0, 12.869], ["Ti", -2.069, 8.432, 12.881], ["Ti", 2.143, 10.784, 12.837], ["Ti", -2.067, 13.239, 12.836], ["Ti", 2.167, 15.585, 12.881], ["Si", -1.355, 14.47, 10.742], ["Si", 6.948, 0.055, 10.775], ["Si", 2.786, 2.459, 10.781], ["Si", 6.959, 4.827, 10.804], ["Si", 2.794, 7.238, 10.757], ["Si", -1.377, 9.638, 10.748], ["Si", 2.81, 12.05, 10.747], ["Si", -2.71, 16.784, 10.761], ["Si", 5.621, 2.374, 10.805], ["Si", 1.422, 4.741, 10.778], ["Si", 5.632, 7.147, 10.773], ["Si", 1.439, 9.552, 10.741], ["Si", -2.727, 11.971, 10.747], ["Si", 1.46, 14.382, 10.749], ["Ti", 4.192, 0.016, 10.776], ["Ti", 0.011, 2.4, 10.785], ["Ti", 4.198, 4.801, 10.782], ["Ti", 0.018, 7.187, 10.777], ["Ti", 4.217, 9.603, 10.731], ["Ti", 0.041, 12.01, 10.748], ["Ti", 4.235, 14.419, 10.733], ["W", 0.041, 9.772, 16.942], ["W", 4.213, 9.781, 16.985], ["W", 0.059, 5.384, 17.142], ["W", 4.171, 5.397, 17.188], ["W", 0.033, 1.723, 17.231], ["W", 4.16, 1.75, 17.18], ["W", 4.237, 14.235, 17.034], ["W", 0.053, 14.257, 16.88], ["N", -2.044, 10.053, 17.214], ["N", 2.119, 9.754, 17.321], ["N", 6.309, 5.718, 17.367], ["N", 2.108, 5.596, 17.671], ["N", 6.265, 1.468, 17.441], ["N", 2.106, 1.558, 17.738], ["N", 2.12, 14.016, 17.255], ["N", -2.012, 14.276, 17.314], ["W", -2.071, 12.133, 17.335], ["W", 2.137, 11.925, 17.314], ["W", 6.319, 7.734, 17.346], ["W", 2.099, 7.605, 17.406], ["W", 6.295, 3.572, 17.445], ["W", 2.105, 3.57, 17.775], ["W", 2.155, 16.265, 17.391], ["W", -2.023, 16.392, 17.46], ["W", 0.063, 12.045, 19.044], ["W", 4.21, 12.025, 19.015], ["W", 0.025, 7.754, 19.071], ["W", 4.213, 7.759, 19.053], ["W", -0.018, 3.573, 19.346], ["W", 4.23, 3.569, 19.334], ["W", 4.196, 16.241, 19.087], ["W", 0.11, 16.211, 19.131], ["N", 4.24, 14.151, 19.277], ["N", 0.059, 14.125, 18.947], ["N", 4.208, 9.895, 19.157], ["N", 0.042, 9.885, 19.137], ["N", 4.19, 5.691, 19.431], ["N", 0.029, 5.685, 19.392], ["N", 4.184, 1.462, 19.469], ["N", 0.024, 1.458, 19.495], ["W", -2.05, 14.193, 19.382], ["W", 2.156, 14.117, 19.369], ["W", -2.054, 9.921, 19.298], ["W", 2.122, 9.879, 19.379], ["W", 6.29, 5.641, 19.481], ["W", 2.113, 5.662, 19.704], ["W", 6.281, 1.47, 19.592], ["W", 2.105, 1.492, 19.788], ["W", -2.055, 11.989, 20.943], ["W", 2.127, 11.988, 21.09], ["W", 6.302, 7.828, 20.991], ["W", 2.119, 7.847, 21.215], ["W", 6.287, 3.646, 21.33], ["W", 2.114, 3.587, 21.392], ["W", 2.163, 16.227, 21.308], ["W", -2.046, 16.144, 21.603], ["N", 4.223, 12.033, 21.233], ["N", 0.035, 12.032, 21.246], ["N", 4.223, 7.805, 21.262], ["N", 0.012, 7.811, 21.302], ["N", 4.208, 3.586, 21.529], ["N", 0.004, 3.59, 21.549], ["N", 0.067, 16.17, 21.403], ["N", 4.246, 16.175, 21.35], ["W", 4.181, 14.071, 21.594], ["W", 0.018, 14.091, 21.11], ["W", 4.169, 9.924, 21.36], ["W", 0.064, 9.924, 21.336], ["W", 4.208, 5.741, 21.641], ["W", 0.014, 5.738, 21.62], ["W", 4.213, 1.448, 21.703], ["W", -0.023, 1.473, 21.703], ["W", -2.019, 13.974, 23.231], ["W", 2.189, 14.053, 23.409], ["W", -2.07, 9.937, 22.931], ["W", 2.145, 9.928, 23.242], ["W", 6.324, 5.898, 23.29], ["W", 2.097, 5.757, 23.346], ["W", 6.284, 1.54, 23.381], ["W", 2.09, 1.356, 23.372], ["N", 2.137, 16.273, 23.402], ["N", 0.076, 13.895, 23.137], ["N", 2.103, 12.018, 23.256], ["N", -2.05, 11.967, 23.0], ["N", 2.094, 7.774, 23.326], ["N", 6.307, 7.913, 23.021], ["N", 2.102, 3.426, 23.474], ["N", 6.295, 3.758, 23.396], ["W", 4.245, 16.048, 23.583], ["W", 0.015, 16.006, 23.652], ["W", 4.244, 11.777, 23.522], ["W", -0.001, 11.675, 23.594], ["W", 4.243, 8.08, 23.498], ["W", -0.016, 8.145, 23.56], ["W", 4.203, 3.707, 23.699], ["W", 0.008, 3.699, 23.734], ["Ti", 6.281, 4.766, 25.639], ["Ti", 2.109, 2.824, 25.648], ["Ti", 6.246, 0.075, 25.627], ["Ti", -2.042, 14.87, 25.718], ["Ti", 2.134, 12.236, 25.541], ["Ti", -2.05, 9.89, 25.587], ["Ti", 2.122, 7.529, 25.531], ["Si", -0.794, 7.233, 25.683], ["Si", 3.511, 5.174, 25.638], ["Si", 7.632, 2.399, 25.719], ["Si", 3.387, 0.43, 25.622], ["Si", 3.57, 14.582, 25.606], ["Si", -0.7, 12.477, 25.772], ["Si", 3.595, 9.876, 25.441], ["Si", 4.961, 7.27, 25.688], ["Si", 0.745, 5.181, 25.644], ["Si", 4.897, 2.427, 25.717], ["Si", 0.83, 0.421, 25.604], ["Si", 0.673, 14.623, 25.745], ["Si", 5.019, 12.489, 25.721], ["Si", 0.674, 9.914, 25.474], ["Ti", 6.29, 7.467, 27.821], ["Ti", 2.117, 5.036, 27.807], ["Ti", 6.271, 2.68, 27.833], ["Ti", 2.097, 0.233, 27.822], ["Ti", 2.148, 14.712, 27.802], ["Ti", -2.048, 12.271, 27.846], ["Ti", 2.128, 9.87, 27.683], ["Si", 0.687, 7.523, 27.755], ["Si", 4.851, 5.101, 27.822], ["Si", 0.682, 2.703, 27.822], ["Si", 4.824, 0.3, 27.814], ["Si", -3.461, 14.72, 27.841], ["Si", 0.733, 12.307, 27.783], ["Si", 4.881, 9.899, 27.744], ["Si", -0.633, 9.842, 27.747], ["Si", 3.546, 7.426, 27.757], ["Si", -0.658, 5.012, 27.82], ["Si", 3.532, 2.629, 27.83], ["Si", 7.7, 0.226, 27.8], ["Si", -0.62, 14.656, 27.864], ["Si", 3.556, 12.22, 27.761], ["Ti", 0.026, 6.28, 29.91], ["Ti", 4.195, 3.867, 29.957], ["Ti", 0.003, 1.46, 29.93], ["Ti", 0.056, 15.884, 29.963], ["Ti", 4.224, 13.459, 29.921], ["Ti", 0.035, 11.07, 29.915], ["Ti", 4.216, 8.667, 29.909], ["Si", 1.455, 8.638, 29.888], ["Si", 5.619, 6.229, 29.929], ["Si", 1.42, 3.827, 29.937], ["Si", 5.605, 1.417, 29.929], ["Si", -2.722, 15.834, 29.943], ["Si", 1.467, 13.438, 29.919], ["Si", 5.626, 11.002, 29.919], ["Si", -1.377, 8.725, 29.913], ["Si", 2.783, 6.32, 29.915], ["Si", 6.971, 3.912, 29.943], ["Si", 2.767, 1.495, 29.93], ["Si", 2.829, 15.927, 29.931], ["Si", -1.367, 13.506, 29.946], ["Si", 2.794, 11.095, 29.89]]}, "run_times": ["r²SCAN relaxation of a bulk crystal, in our DFT code (6 atoms): 27 s on 8 vCPUs (AMD EPYC).", "r²SCAN relaxation of a bulk crystal, in our DFT code (6 atoms): 13 s on 16 vCPUs (AMD EPYC).", "r²SCAN relaxation of the bulk crystals on their common plane lattice, in our DFT code (6 atoms): 123 s on 16 vCPUs (AMD EPYC).", "search for the stack's forms with the learned potentials PET-MAD-XS and PET-MAD, 2 runs (306 atoms): 1,151 to 1,343 s each on 32 vCPUs (Intel Xeon).", "r²SCAN relaxation of the stack, in our DFT code, 6 runs (306 atoms): 51 to 82 s each on one H100.", "r²SCAN single point, in our DFT code, 3 runs (105 to 306 atoms): 147 to 178 s each on one H100.", "r²SCAN relaxation of one of the parted halves, in our DFT code (201 atoms): 61 s on one H100.", "PBEsol relaxation of a bulk crystal, in our DFT code (6 atoms): 28 s on 16 vCPUs (AMD EPYC).", "PBEsol single point, in our DFT code, 3 runs (105 to 306 atoms): 20 to 83 s each on one H100.", "RPBE relaxation of a bulk crystal, in our DFT code (6 atoms): 38 s on 16 vCPUs (AMD EPYC).", "RPBE single point, in our DFT code, 3 runs (105 to 306 atoms): 25 to 69 s each on one H100.", "r²SCAN relaxation of one of the parted halves, in our DFT code (105 atoms): 377 s on 16 vCPUs (Intel Xeon 6975P-C).", "r²SCAN single point, in our DFT code, in which at least one calculation stopped for want of memory: 1,347 s on 16 vCPUs (Intel Xeon).", "r²SCAN transmission in our DFT code (537 atoms): 669 s on one H100.", "PBEsol transmission in our DFT code (537 atoms): 540 s on one H100.", "LAK transmission in our DFT code (537 atoms): 958 s on one H100."]}